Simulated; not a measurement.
{"formula": "Pd2ZrGe", "space_group": "Cmcm", "property": "electric field gradients and quadrupole couplings", "method": {"name": "r²SCAN", "program": "our DFT code", "known_error": "In our tests on 74 crystals, 83 quadrupole couplings of various elements lay typically 10% from the measured ones, and within 25% four times in five, though small ones can be far off."}, "notes": ["The gradients are for atoms at rest. Vzz is the tensor's principal value of largest size. A coupling is the size of eQVzz/h, for the isotope's tabulated quadrupole moment Q (Stone, IAEA, INDC(NDS)-0833, 2021).", "The gradient at Pd is what is left of large parts that cancel. In our repeats of gradients over 0.3 × 10²¹ V/m² that passed our other checks, our DFT code's and VASP's sizes differed by over a quarter at 3 of 36 sites of Pd and 12 of 55 of Pt."], "caution": "Some of these results are doubtful; see the notes after them.", "structure": {"cell": {"a": 3.833, "b": 9.86, "c": 7.066}, "sites": [["Pd", "8f", 0, 0.1341, 0.0525], ["Zr", "4c", 0, 0.4455, 0.25], ["Ge", "4c", 0, 0.7305, 0.25]], "relaxed_in": "r²SCAN", "starting_structure": "a calculated one from the Alexandria database"}, "values": {"sites": {"Pd": {"Vzz_1e21_V_per_m2": 4.11, "asymmetry": 0.88, "isotope": "105Pd", "quadrupole_coupling_size_MHz": 65.7, "highest_NQR_line_MHz": 17.7}, "Zr": {"Vzz_1e21_V_per_m2": -3.1, "asymmetry": 0.41, "isotope": "91Zr", "quadrupole_coupling_size_MHz": 13.2, "highest_NQR_line_MHz": 3.84}, "Ge": {"Vzz_1e21_V_per_m2": -2.6, "asymmetry": 0.66, "Vzz_axis": "along b (towards a neighbouring Zr)", "isotope": "73Ge", "quadrupole_coupling_size_MHz": 12.3, "highest_NQR_line_MHz": 1.98}}}, "ground_state": {"method": "r²SCAN", "program": "our DFT code", "energy_above_hull_meV_per_atom": 90, "magnetic_order": "none"}, "notes_on_the_results": {"notes": ["By Löwdin's projections, Ge's p orbital along the axis of Vzz holds 1.07 electrons, and the two across it 1.04 each on average. These counts move charge from anions to cations, so they compare only between sites with like neighbours, and to about 0.03 electron. In our tests an imbalance of under 0.2 electron followed the gradient poorly.", "At Pd and Zr, a coarser mesh of k-points may change the gradient by up to a quarter, or by 0.04 × 10²¹ V/m² where it is small.", "Where the asymmetry is near 1, Vzz's sign and axis say little."]}, "run_times": {"this_property": ["Our DFT code, r²SCAN single point with electric field gradients, 2 runs (8 atoms): 12 s (1,470 k-points) and 22 s (2,880 k-points) on 16 vCPUs (AMD EPYC).", "Our DFT code, r²SCAN single point (8 atoms, 750 k-points): 41 s on 4 vCPUs (AMD EPYC).", "Together these used 12 vCPU-minutes."]}}